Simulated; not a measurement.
{"formula": "RhPd3Pt8", "space_group": "P1", "property": "electric field gradients and quadrupole couplings", "method": {"name": "r²SCAN", "program": "our DFT code", "known_error": "These runs use our DFT code's usual PAW data, as the ground state did."}, "notes": ["The gradients are for atoms at rest. Vzz is the tensor's principal value of largest size. A coupling is the size of eQVzz/h, for the isotope's tabulated quadrupole moment Q (Stone, IAEA, INDC(NDS)-0833, 2021). A site's number counts its element's sites in the structure's order.", "Spin–orbit coupling is left out, which can move the gradients at and beside Pt. In our tests it moved some heavy elements' by next to nothing, and Bi's in Bi₂Se₃ by over half.", "The gradients are those of the magnetic state, whose order, uneven filling of the orbitals or slight distortion can give a site a gradient or an asymmetry that the structure's symmetry forbids. Where it makes a site's atoms differ, the largest is given. An NQR line leaves out the hyperfine field of that order, which would split it.", "The remaining notes are on the crystal's structure and ground state.", "The magnetic orders were compared without spin–orbit coupling, which is strong on Rh, and can change which is lowest.", "r²SCAN can give a metal moments that are too large, or that the real one lacks, and can choose the wrong order."], "caution": "Some of these results are doubtful; see the notes after them.", "values": {"sites": {"Rh": {"Vzz_1e21_V_per_m2": 0.62, "asymmetry": 0.4}, "Pd1": {"Vzz_1e21_V_per_m2": -0.41, "asymmetry": 0.36, "isotope": "105Pd", "quadrupole_coupling_size_MHz": 6.54, "highest_NQR_line_MHz": 1.92}, "Pd2": {"Vzz_1e21_V_per_m2": 0.45, "asymmetry": 0.82, "isotope": "105Pd", "quadrupole_coupling_size_MHz": 7.16, "highest_NQR_line_MHz": 1.95}, "Pd3": {"Vzz_1e21_V_per_m2": -1.05, "asymmetry": 0.9, "isotope": "105Pd", "quadrupole_coupling_size_MHz": 16.7, "highest_NQR_line_MHz": 4.49}, "Pt1": {"Vzz_1e21_V_per_m2": 2.01, "asymmetry": 0.45, "Vzz_axis": "at 34° to its shortest bond (to Rh)"}, "Pt2": {"Vzz_1e21_V_per_m2": -1.14, "asymmetry": 0.73, "Vzz_axis": "at 71° to its shortest bond (to Pt)"}, "Pt3": {"Vzz_1e21_V_per_m2": 1.84, "asymmetry": 0.36, "Vzz_axis": "at 53° to its shortest bond (to Pd)"}, "Pt4": {"Vzz_1e21_V_per_m2": 0.86, "asymmetry": 0.39, "Vzz_axis": "at 20° to its shortest bond (to Rh)"}, "Pt5": {"Vzz_1e21_V_per_m2": -1.13, "asymmetry": 0.72, "Vzz_axis": "at 73° to its shortest bond (to Rh)"}, "Pt6": {"Vzz_1e21_V_per_m2": 1.5, "asymmetry": 0.64, "Vzz_axis": "at 46° to its shortest bond (to Pt)"}, "Pt7": {"Vzz_1e21_V_per_m2": -0.7, "asymmetry": 0.5, "Vzz_axis": "at 45° to its shortest bond (to Pd)"}, "Pt8": {"Vzz_1e21_V_per_m2": -2.68, "asymmetry": 0.9, "Vzz_axis": "at 79° to its shortest bond (to Pt)"}}}, "structure": {"cell": {"a": 4.802, "b": 5.548, "c": 7.343, "alpha": 112.1, "beta": 90.11, "gamma": 90.03}, "sites": [["Rh", "1a", 0, 0, 0], ["Pd", "1a", 0.3335, 0.3342, 0.6685], ["Pd", "1a", 0.1665, 0.9173, 0.3326], ["Pd", "1a", 0.4981, 0.2527, 1.0042], ["Pt", "1a", 0.3316, 0.8353, 0.6717], ["Pt", "1a", 0.1637, 0.4157, 0.3316], ["Pt", "1a", 0.5007, 0.7568, 0.0045], ["Pt", "1a", 0.8339, 0.586, 0.6707], ["Pt", "1a", 0.8338, 0.084, 0.6715], ["Pt", "1a", 0.6695, 0.1691, 0.3354], ["Pt", "1a", 0.6649, 0.6699, 0.3377], ["Pt", "1a", 0.9976, 0.5007, 1.0003]], "relaxed_in": "r²SCAN", "starting_structure": "a calculated one from the Alexandria database"}, "ground_state": {"method": "r²SCAN", "program": "our DFT code", "energy_above_hull_meV_per_atom": 13, "magnetic_order": "ferromagnetic"}, "notes_on_the_results": {"notes": ["At Pt1, a coarser mesh of k-points changes the gradient by 5%.", "At Pt2, a coarser mesh of k-points changes the gradient by 13%.", "At Pt3, a coarser mesh of k-points changes the gradient by 9%.", "At Pt4, a coarser mesh of k-points changes the gradient by 19%.", "At Pt5, a coarser mesh of k-points changes the gradient by 11%.", "At Pt6, a coarser mesh of k-points changes the gradient by 9%.", "At Pt7, a coarser mesh of k-points changes the gradient by 17%.", "By Löwdin's projections in our DFT code, Pt1's d orbitals hold 8.94 electrons, and dxy + dx²−y² − (dxz + dyz)/2 − dz² is +0.08, with z along the axis of Vzz; Pt3's d orbitals hold 8.92 electrons, and dxy + dx²−y² − (dxz + dyz)/2 − dz² is +0.05, with z along the axis of Vzz; Pt8's d orbitals hold 8.94 electrons, and dxy + dx²−y² − (dxz + dyz)/2 − dz² is −0.06, with z along the axis of Vzz. These counts move charge from anions to cations, so they compare only between sites with like neighbours, and to about 0.03 electron. A positive imbalance makes Vzz more positive, but uneven p orbitals, which aren't counted, often outweigh it.", "The gradient at Pd1, Pd2, Pd3, Pt1, Pt2, Pt3, Pt4, Pt5, Pt6, Pt7 and Pt8 is what is left of large parts that cancel. In our repeats of gradients over 0.3 × 10²¹ V/m² that passed our other checks, our DFT code's and VASP's sizes differed by over a quarter at 3 of 36 sites of Pd.", "At Rh, Pd1, Pd2 and Pd3, a coarser mesh of k-points may change the gradient by up to a quarter, or by 0.04 × 10²¹ V/m² where it is small.", "We haven't compared a gradient at Pt1, Pt2, Pt3, Pt4, Pt5, Pt6, Pt7 and Pt8 with measurement, so the known error doesn't cover it.", "Where the asymmetry is near 1, Vzz's sign and axis say little.", "The remaining notes are on the crystal's structure and ground state.", "The crystal's relaxation moved far from the starting structure."]}, "run_times": {"this_property": ["Our DFT code, r²SCAN single point with electric field gradients (12 atoms, 1,120 k-points, spin-polarised): 3.6 min on 16 vCPUs (Intel Xeon).", "Our DFT code, r²SCAN single point with electric field gradients on a coarser k-mesh as a check (12 atoms, 480 k-points, spin-polarised): 3.3 min on 16 vCPUs (Intel Xeon).", "Our DFT code, r²SCAN single point (12 atoms, 480 k-points, spin-polarised): 5.4 min on 16 vCPUs (Intel Xeon).", "Together these used 3.3 vCPU-hours."]}}